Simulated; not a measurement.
{"formula": "Ra2ThO4", "space_group": "Pbam", "property": "electric field gradients and quadrupole couplings", "method": {"name": "r²SCAN", "program": "dft", "known_error": "In our tests on 74 crystals, 83 quadrupole couplings of various elements lay typically 10% from the measured ones, and within 25% four times in five, though small ones can be far off."}, "notes": ["The gradients are for atoms at rest. Vzz is the tensor's principal value of largest size. A coupling is the size of eQVzz/h, for the isotope's tabulated quadrupole moment Q (Stone, IAEA, INDC(NDS)-0833, 2021). A site's number counts its element's sites in the structure's order.", "Spin–orbit coupling is left out, which can move the gradients at and beside Th. In our tests it moved some heavy elements' by next to nothing, and Bi's in Bi₂Se₃ by over half.", "We haven't compared a gradient at Ra and Th with measurement, so the known error doesn't cover it.", "The remaining notes are on the crystal's structure and ground state.", "Nearly all the compounds of Ra from which the hull is built are copies of like elements' compounds, so a missing competing phase is likelier than usual.", "The gap in r²SCAN is typically 20 to 30% too narrow, by our tests.", "With spin–orbit coupling a gap in r²SCAN is usually too narrow, so it needn't be nearer the real one than the gap without."], "caution": "Some of these results are doubtful; see the notes after them.", "structure": {"cell": {"a": 6.662, "b": 11.376, "c": 3.789}, "sites": [["Ra", "4g", 0.0545, 0.3223, 0], ["Th", "2b", 0, 0, 0.5], ["O", "4g", 0.2084, 0.043, 0], ["O", "4h", 0.1372, 0.8164, 0.5]], "relaxed_in": "r²SCAN", "starting_structure": "a guess, made by putting other elements into another crystal's structure, with its cell estimated from like compounds, by learned potentials and a fit to DFT's volumes"}, "values": {"sites": {"Ra": {"Vzz_1e21_V_per_m2": -30.1, "asymmetry": 0.07}, "Th": {"Vzz_1e21_V_per_m2": 54.1, "asymmetry": 0.04, "isotope": "229Th", "quadrupole_coupling_size_MHz": 4065, "highest_NQR_line_MHz": 1219}, "O1": {"Vzz_1e21_V_per_m2": -0.85, "asymmetry": 0.95, "Vzz_axis": "at 53° to its shortest bond (to Th)", "isotope": "17O", "quadrupole_coupling_size_MHz": 0.526, "highest_NQR_line_MHz": 0.14}, "O2": {"Vzz_1e21_V_per_m2": 1.42, "asymmetry": 0.88, "Vzz_axis": "at 86° to its shortest bond (to Th)", "isotope": "17O", "quadrupole_coupling_size_MHz": 0.88, "highest_NQR_line_MHz": 0.237}}}, "ground_state": {"method": "r²SCAN", "program": "dft", "energy_above_hull_meV_per_atom": 2, "magnetic_order": "none"}, "notes_on_the_results": {"notes": ["By Löwdin's projections, O1's p orbital along the axis of Vzz holds 1.64 electrons, and the two across it 1.64 each on average; O2's p orbital along the axis of Vzz holds 1.64 electrons, and the two across it 1.65 each on average. These counts move charge from anions to cations, so they compare only between sites with like neighbours, and to about 0.03 electron. In our tests an imbalance of under 0.2 electron followed the gradient poorly.", "Where the asymmetry is near 1, Vzz's sign and axis say little."]}, "run_times": {"this_property": ["r²SCAN single point with electric field gradients (14 atoms, 144 k-points): 40 s on 4 vCPUs (Intel Xeon).", "r²SCAN single point (14 atoms, 144 k-points): 52 s on 4 vCPUs (Intel Xeon).", "Together these used 6.1 vCPU-minutes."]}}